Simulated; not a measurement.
{"material": "amorphous SiO₂/largely crystalline HfO₂ with an oxide layer of 50% Ga and 50% Yb", "family": "dipole layers between amorphous silica and largely crystalline hafnia", "design": {"dopant": "Ga", "codopant": "Yb", "share": 50}, "added_cations_1e14_per_cm2": {"Ga": 3.63, "Yb": 3.63}, "method": "Learned potentials made this structure. NEP89 quenched the two films, and PET-MAD relaxed them, and then, with every mass set to 25 u, melted the middle of the stack at 5000 K, held it at 3200 K for 4.5 ps, cooled it to 1400 K in 9 ps and then to 100 K, and relaxed it. r²SCAN in VASP at 420 eV (PAW, Γ point, dipole correction) then relaxed it for up to 12 steps, towards 0.12 eV/Å. Atoms tagged 0 stayed where the potentials put them, and those tagged 2 moved as one body. A threshold shift is the vacuum step of a blank, which is the same stack with a layer of HfO₂, less this stack's. The learned potential is poor for open 4f shells, so it melted Lu in place of Yb, and only the DFT relaxation tells the two apart. There Yb is trivalent, with its 4f electrons held in the core, so their levels are left out of the gap. Our DFT code has no PAW file of Eu, Gd or Yb with 4f in the core, so VASP calculated these cells. The undoped ones are our DFT code's.", "check_against_measurements": "This method missed its check: for six elements, differences between mean shifts were 0.32 V off, where 0.25 was allowed and predicting no change gives 0.44. That supports a large change's direction, and not its size. The other quantities are unchecked. No measured shift was compared for Ga. No measured shift was compared for Yb.", "limits": "There is no silicon channel, gate metal or fixed charge, and the layer was put at the interface by hand. The potentials have no explicit long-range electrostatics. PET-MAD's energies favour large dipoles more than r²SCAN's do, so it probably exaggerates differences between layers. The slab's free faces can set its gap. The melt's height is fixed by an assumed volume for each oxide, which the added thickness mostly repeats.", "note": "This is one small glass. Its step scatters from glass to glass by 0.6 to 1.2 V, depending on the layer, so only the mean of many is a prediction. A state's shares are of its weight inside VASP's PAW spheres, and another division would give other shares.", "zero_of_the_shifts": "The blank only adds HfO₂ to HfO₂, which should shift nothing, yet its vacuum step lies 0.26 ± 0.05 V from that of the stack with no layer, for an unknown cause. So the zero of these shifts is unsure by about that much, and those from the blank were mostly more negative than the measured ones.", "threshold_shift_of_all_cells_V": {"mean": 0.029, "standard_error": 0.077, "cells": 128, "mean_from_the_stack_with_no_layer": 0.294}, "r2SCAN": {"vacuum_step_hafnia_less_silica_eV": -0.459, "slab_gap_eV": 3.021, "highest_filled_state_shares": {"O": 0.81, "Si": 0.0, "Hf": 0.01, "Ga": 0.0, "Yb": 0.18}, "lowest_empty_state_shares": {"O": 0.49, "Si": 0.25, "Hf": 0.02, "Ga": 0.17, "Yb": 0.06}, "threshold_shift_V": -0.892, "largest_force_left_eV_per_angstrom": 0.438, "dopants": {"Ga": {"effective_coordination_number": 3.82, "oxygen_bond_angstrom": 1.859, "share_of_its_oxygens_on_Si": 0.43, "share_of_its_oxygens_on_Hf": 0.43}, "Yb": {"effective_coordination_number": 4.58, "oxygen_bond_angstrom": 2.175, "share_of_its_oxygens_on_Si": 0.67, "share_of_its_oxygens_on_Hf": 0.28}}, "Si_O_Si_bridges": 39, "oxygens_on_one_Si": 17, "O_O_bonds": 0}, "structure_from_the_learned_potentials": {"cell_angstrom": [10.5, 10.5, 29.0], "elements": "O O O O Si O O Si O Si O Si O O O O O Si Si O O Si Si Si O Si O O O Si O O O Si Si O O O Si O Si O O Si O Si O O Si O O O O O Si O O O O O O Si O Si Si O O O Si O O Si O O Hf O O O O O Hf O Hf Hf O O O Hf Hf O Hf Hf O O Hf Hf O O O O O O O O O Hf O O Hf Hf O O O O O O O Hf O O O Hf Hf Hf O Hf Hf O O O Hf O O O Hf O O O Hf O Hf O Hf O O O O Ga Ga O Yb Yb O O Ga O O O O Yb O O Ga Yb", "tags": "11101010110011101010101001111111010100000111000000000001100111001111000111221212221211212222211111112212122121221211212111211122221221122111212211111111111111111111", "positions_angstrom": [[9.715, 4.65, 14.338], [7.714, 8.279, 9.803], [5.22, 7.777, 14.268], [5.884, 2.443, 5.659], [5.367, 9.006, 13.187], [0.564, 1.267, 5.574], [7.442, 4.543, 10.979], [8.22, 1.629, 8.459], [8.939, 6.053, 9.475], [0.76, 7.567, 13.621], [4.979, 0.571, 7.424], [3.121, 4.092, 7.842], [3.665, 1.444, 12.225], [0.573, 9.484, 9.804], [1.262, 6.026, 13.315], [8.508, 2.124, 5.419], [9.1, 9.549, 11.572], [9.2, 8.319, 6.036], [1.736, 9.238, 8.774], [8.0, 7.351, 5.43], [5.401, 0.489, 10.145], [5.835, 0.018, 8.677], [7.933, 8.391, 11.408], [1.862, 1.843, 8.936], [3.276, 1.653, 5.79], [4.435, 7.942, 9.141], [8.234, 2.14, 9.987], [3.282, 4.826, 9.285], [9.979, 4.76, 11.655], [0.275, 4.728, 13.191], [8.167, 2.383, 12.395], [1.057, 3.306, 12.867], [7.012, 6.582, 7.707], [8.708, 5.559, 11.022], [3.934, 6.487, 6.328], [3.146, 8.976, 9.419], [9.583, 1.3, 7.656], [5.411, 6.386, 5.634], [4.66, 1.943, 6.608], [0.157, 7.94, 5.387], [6.974, 6.236, 6.106], [0.935, 0.2, 12.209], [0.627, 1.799, 9.901], [7.291, 2.928, 11.194], [1.915, 0.639, 7.844], [9.534, 1.0, 6.052], [1.792, 3.168, 7.974], [2.84, 7.321, 5.469], [8.152, 7.243, 8.667], [7.395, 0.229, 8.271], [2.162, 9.77, 5.583], [4.149, 7.168, 7.77], [7.429, 4.682, 5.787], [3.195, 5.057, 6.554], [1.643, 8.293, 5.966], [5.652, 2.766, 11.034], [4.681, 6.988, 10.395], [9.048, 9.944, 5.785], [7.467, 2.858, 7.701], [8.404, 6.906, 11.887], [2.233, 4.21, 15.194], [4.468, 1.629, 10.837], [4.41, 3.12, 7.698], [1.981, 0.748, 6.199], [2.21, 5.172, 16.441], [3.993, 9.273, 12.393], [5.604, 8.933, 8.691], [5.818, 10.188, 14.233], [7.337, 3.072, 6.093], [9.196, 7.953, 7.639], [1.437, 8.235, 7.563], [0.218, 9.452, 11.438], [4.128, 5.874, 19.66], [8.986, 3.258, 17.959], [2.224, 0.553, 23.185], [0.471, 6.952, 23.61], [4.016, 4.771, 12.533], [2.227, 9.8, 21.601], [3.677, 5.96, 16.474], [5.724, 9.807, 21.598], [9.223, 0.554, 23.183], [5.724, 7.28, 21.798], [9.228, 4.666, 19.348], [5.724, 0.557, 23.182], [3.66, 0.568, 19.357], [7.432, 3.38, 20.04], [5.724, 2.03, 21.792], [5.814, 4.73, 19.433], [7.475, 8.394, 22.081], [7.474, 4.512, 23.554], [5.724, 5.806, 23.186], [0.475, 3.14, 22.083], [3.975, 4.511, 23.558], [1.033, 6.298, 16.459], [7.549, 7.431, 18.285], [5.822, 9.165, 15.939], [0.743, 8.078, 12.028], [0.402, 8.658, 19.964], [4.053, 8.662, 19.904], [9.869, 7.643, 14.378], [0.474, 4.51, 23.555], [9.224, 7.275, 21.789], [0.694, 3.466, 19.941], [7.477, 6.954, 23.608], [7.565, 5.846, 19.702], [7.475, 3.144, 22.081], [2.224, 7.272, 21.795], [4.765, 3.203, 15.006], [3.973, 8.392, 22.085], [0.318, 7.412, 17.943], [7.474, 9.762, 23.556], [0.472, 9.759, 23.552], [5.871, 3.157, 17.988], [2.224, 2.023, 21.794], [5.685, 0.458, 17.075], [7.336, 7.936, 16.27], [3.972, 6.952, 23.613], [4.228, 7.23, 18.045], [9.225, 2.026, 21.794], [9.073, 6.17, 17.617], [3.699, 3.333, 19.952], [2.177, 9.534, 19.354], [3.973, 3.143, 22.083], [2.223, 2.227, 19.06], [5.921, 6.102, 17.903], [2.158, 5.287, 19.691], [2.224, 5.803, 23.187], [5.723, 4.558, 21.6], [3.973, 1.703, 23.609], [3.975, 9.761, 23.558], [4.721, 2.158, 16.642], [7.473, 1.704, 23.607], [9.222, 9.803, 21.598], [0.263, 6.023, 19.514], [5.534, 10.151, 19.414], [9.225, 4.552, 21.597], [0.474, 1.701, 23.613], [9.234, 8.793, 18.011], [9.318, 10.041, 19.527], [0.814, 0.653, 19.367], [9.224, 5.806, 23.181], [7.598, 8.719, 19.981], [0.475, 8.389, 22.08], [2.226, 4.552, 21.602], [1.427, 9.268, 17.398], [3.909, 8.738, 16.555], [3.28, 1.835, 9.726], [2.691, 10.334, 13.068], [7.53, 2.346, 18.476], [5.808, 8.645, 18.158], [4.931, 5.566, 14.546], [8.646, 6.158, 15.322], [6.585, 8.811, 12.121], [6.847, 5.439, 14.755], [2.368, 9.516, 15.811], [2.893, 1.961, 17.246], [7.532, 0.647, 19.161], [1.874, 8.603, 14.257], [2.121, 4.37, 17.911], [3.081, 3.014, 13.698], [2.265, 7.262, 18.736], [2.752, 0.552, 14.771], [4.025, 5.355, 10.847], [10.184, 2.137, 11.732]]}, "structure_after_r2SCAN": {"cell_angstrom": [10.5, 10.5, 29.0], "elements": "O O O O Si O O Si O Si O Si O O O O O Si Si O O Si Si Si O Si O O O Si O O O Si Si O O O Si O Si O O Si O Si O O Si O O O O O Si O O O O O O Si O Si Si O O O Si O O Si O O Hf O O O O O Hf O Hf Hf O O O Hf Hf O Hf Hf O O Hf Hf O O O O O O O O O Hf O O Hf Hf O O O O O O O Hf O O O Hf Hf Hf O Hf Hf O O O Hf O O O Hf O O O Hf O Hf O Hf O O O O Ga Ga O Yb Yb O O Ga O O O O Yb O O Ga Yb", "tags": "11101010110011101010101001111111010100000111000000000001100111001111000111221212221211212222211111112212122121221211212111211122221221122111212211111111111111111111", "positions_angstrom": [[9.853, 4.768, 14.272], [7.736, 8.286, 9.792], [5.24, 7.877, 14.18], [5.884, 2.443, 5.659], [5.376, 9.063, 13.062], [0.564, 1.267, 5.574], [7.469, 4.566, 10.951], [8.22, 1.629, 8.459], [8.973, 6.054, 9.442], [0.883, 7.63, 13.454], [4.979, 0.571, 7.424], [3.121, 4.092, 7.842], [3.689, 1.465, 12.159], [0.561, 9.575, 9.729], [1.368, 6.094, 13.114], [8.508, 2.124, 5.419], [9.139, 9.563, 11.549], [9.2, 8.319, 6.036], [1.741, 9.28, 8.737], [8.0, 7.351, 5.43], [5.434, 0.513, 10.14], [5.835, 0.018, 8.677], [7.987, 8.401, 11.389], [1.862, 1.843, 8.936], [3.276, 1.653, 5.79], [4.429, 7.953, 9.137], [8.249, 2.156, 9.983], [3.254, 4.839, 9.273], [10.026, 4.742, 11.583], [0.387, 4.785, 13.099], [8.148, 2.404, 12.394], [1.126, 3.339, 12.8], [7.012, 6.582, 7.707], [8.746, 5.562, 10.989], [3.934, 6.487, 6.328], [3.142, 8.992, 9.39], [9.583, 1.3, 7.656], [5.411, 6.386, 5.634], [4.66, 1.943, 6.608], [0.157, 7.94, 5.387], [6.974, 6.236, 6.106], [0.942, 0.252, 12.147], [0.635, 1.836, 9.908], [7.298, 2.956, 11.174], [1.915, 0.639, 7.844], [9.534, 1.0, 6.052], [1.792, 3.168, 7.974], [2.84, 7.321, 5.469], [8.152, 7.243, 8.667], [7.395, 0.229, 8.271], [2.162, 9.77, 5.583], [4.149, 7.168, 7.77], [7.429, 4.682, 5.787], [3.195, 5.057, 6.554], [1.643, 8.293, 5.966], [5.665, 2.814, 10.972], [4.668, 6.993, 10.386], [9.048, 9.944, 5.785], [7.467, 2.858, 7.701], [8.471, 6.915, 11.856], [2.377, 4.414, 15.004], [4.495, 1.668, 10.786], [4.41, 3.12, 7.698], [1.981, 0.748, 6.199], [2.339, 5.374, 16.25], [4.025, 9.3, 12.217], [5.604, 8.937, 8.694], [5.806, 10.302, 14.055], [7.337, 3.072, 6.093], [9.196, 7.953, 7.639], [1.437, 8.235, 7.563], [0.245, 9.506, 11.36], [4.279, 6.085, 19.435], [9.17, 3.505, 17.707], [2.375, 0.817, 22.907], [0.623, 7.215, 23.332], [4.004, 4.764, 12.493], [2.379, 10.063, 21.323], [3.815, 6.127, 16.315], [5.876, 10.071, 21.32], [9.374, 0.818, 22.905], [5.876, 7.544, 21.52], [9.391, 4.911, 19.09], [5.875, 0.82, 22.904], [3.831, 0.801, 19.089], [7.6, 3.626, 19.779], [5.875, 2.294, 21.514], [5.973, 4.96, 19.189], [7.627, 8.657, 21.803], [7.626, 4.775, 23.277], [5.875, 6.07, 22.908], [0.627, 3.403, 21.805], [4.127, 4.774, 23.28], [1.196, 6.531, 16.236], [7.701, 7.635, 18.06], [5.928, 9.291, 15.749], [0.864, 8.134, 11.858], [0.56, 8.907, 19.703], [4.199, 8.902, 19.638], [9.986, 7.717, 14.187], [0.626, 4.773, 23.277], [9.376, 7.539, 21.511], [0.836, 3.7, 19.698], [7.629, 7.217, 23.33], [7.719, 6.078, 19.462], [7.626, 3.407, 21.803], [2.376, 7.536, 21.517], [4.872, 3.288, 14.881], [4.124, 8.655, 21.807], [0.463, 7.624, 17.72], [7.626, 10.025, 23.278], [0.624, 10.022, 23.274], [6.029, 3.353, 17.781], [2.376, 2.286, 21.516], [5.832, 0.583, 16.914], [7.47, 8.1, 16.038], [4.124, 7.216, 23.335], [4.376, 7.415, 17.85], [9.377, 2.289, 21.516], [9.226, 6.372, 17.4], [3.842, 3.569, 19.682], [2.333, 9.779, 19.101], [4.125, 3.406, 21.805], [2.361, 2.469, 18.811], [6.072, 6.292, 17.676], [2.304, 5.525, 19.442], [2.375, 6.066, 22.909], [5.875, 4.822, 21.322], [4.125, 1.966, 23.331], [4.127, 10.024, 23.28], [4.909, 2.3, 16.517], [7.625, 1.968, 23.329], [9.373, 10.066, 21.32], [0.414, 6.258, 19.287], [5.697, 10.356, 19.128], [9.377, 4.816, 21.319], [0.626, 1.964, 23.335], [9.369, 8.981, 17.781], [9.467, 10.256, 19.266], [0.98, 0.89, 19.09], [9.375, 6.069, 22.903], [7.737, 8.966, 19.72], [0.627, 8.652, 21.802], [2.378, 4.815, 21.324], [1.508, 9.462, 17.196], [4.006, 8.939, 16.424], [3.299, 1.813, 9.676], [2.726, 10.371, 12.911], [7.722, 2.578, 18.225], [5.964, 8.802, 17.932], [4.976, 5.626, 14.382], [8.675, 6.282, 15.129], [6.627, 8.823, 12.06], [6.908, 5.521, 14.528], [2.466, 9.65, 15.63], [3.049, 2.173, 17.003], [7.71, 0.871, 18.887], [1.99, 8.691, 14.08], [2.22, 4.56, 17.701], [3.089, 2.937, 13.714], [2.415, 7.466, 18.505], [2.79, 0.683, 14.59], [4.006, 5.353, 10.831], [10.171, 2.177, 11.736]]}, "run_times": ["melt and quench of 2 cells with the learned potential PET-MAD, 64 runs (164 atoms): 2,583 to 5,877 s each on 4 vCPUs (AMD EPYC, Intel Xeon).", "r²SCAN relaxation in VASP, 128 runs (164 atoms): 961 to 6,635 s each on 16 vCPUs (AMD EPYC, Intel Xeon).", "HSE06 single point in VASP, 4 runs (164 atoms): 1,147 to 1,885 s each on 16 vCPUs (AMD EPYC, Intel Xeon)."]}